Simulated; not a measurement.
{"formula": "Sr3H5Br", "space_group": "Cmcm", "property": "Bader charges", "method": {"name": "r²SCAN, with Bader's analysis of the density", "program": "our DFT code", "known_error": "In our tests on over 100 crystals, our DFT code's and VASP's mean charges of an element differed by 0.01 e in the median, and by about 0.3 e at most, in perchlorates, where our DFT code's match a calculation with all the electrons."}, "notes": ["A Bader charge is not an oxidation state: in a salt it's usually smaller, and in an alloy it also counts how the atoms share the space.", "Our own script averages the atoms' charges, and gives any maximum of the density on a bond between two like atoms of a non-metal or metalloid to those atoms.", "The remaining notes are on the crystal's structure and ground state.", "The gap in r²SCAN is typically 20 to 30% too narrow, by our tests."], "structure": {"cell": {"a": 4.023, "b": 13.23, "c": 11.702}, "sites": [["Sr", "4c", 0, 0.0885, 0.25], ["Sr", "8f", 0, 0.3761, 0.0405], ["H", "4a", 0, 0, 0], ["H", "8f", 0, 0.1926, 0.0661], ["H", "8f", 0, 0.4578, 0.6421], ["Br", "4c", 0, 0.8318, 0.25]], "relaxed_in": "r²SCAN", "starting_structure": "a calculated one from the Alexandria database"}, "values": {"mean_charges_e": {"Sr": 1.51, "H": -0.74, "Br": -0.83}, "mean_basin_volumes_Å3": {"Sr": 19.0, "H": 12.3, "Br": 37.3}}, "ground_state": {"method": "r²SCAN", "program": "our DFT code", "energy_above_hull_meV_per_atom": 22, "magnetic_order": "none"}, "run_times": {"this_property": ["Our DFT code, r²SCAN single point with Bader charges (18 atoms, 162 k-points): 28 s on 4 vCPUs (Intel Xeon)."]}}